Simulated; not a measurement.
{"formula": "K5Ti3F14", "space_group": "P4/mnc", "property": "effective masses", "method": {"name": "r²SCAN+U without spin–orbit coupling or phonons, as the bare bands' conductivity masses, averaged over each edge's carriers at 300 K", "program": "The DFT code and BoltzTraP2 26.3.1"}, "notes": ["A carrier's mass is the harmonic mean over directions.", "The distance to the next band is the least at one k-point, among the states within 0.1 eV of the edge.", "A density-of-states mass is that of one band with both spins which would hold as many carriers.", "The moments are held in their order, which a real crystal may have lost at 300 K. Another order, even of nearly the same energy, can halve or double a heavy mass.", "Values are capped at 50 mₑ. A heavier mass is only rough, and the interpolation's noise can make it far too light.", "These masses can depend strongly on the U, and with the same U two codes differed by a quarter in one of our tests. Real carriers in such a crystal may hop as small polarons, which are left out.", "The remaining notes are on the crystal's structure and ground state.", "In our tests on five chlorides and bromides, the gap in r²SCAN with a U was up to 1.5 eV too narrow. We have tested no fluoride, whose gap may be several eV too narrow.", "r²SCAN+U can choose the wrong magnetic order, or give one to a crystal that really has none.", "A U can give moments to a compound with one d electron that really has none, as it does the metal SrVO₃, and VO₂, whose ions really pair."], "caution": "Some of these results are doubtful; see the notes after them.", "structure": {"cell": {"a": 7.744, "c": 11.601}, "sites": [["K", "2a", 0, 0, 0], ["K", "8g", 0.2143, 0.7143, 0.25], ["Ti", "2b", 0, 0, 0.5], ["Ti", "4c", 0, 0.5, 0], ["F", "4e", 0, 0, 0.3336], ["F", "8h", 0.2514, 0.576, 0], ["F", "16i", 0.0458, 0.3206, 0.1147]], "relaxed_in": "r²SCAN+U (U = 1.4 eV on Ti)", "starting_structure": "a calculated one from the Materials Project"}, "values": {"electron_mass_mₑ": 47, "electron_masses_by_direction_mₑ": {"in the ab plane": 32, "along c": "over 50"}, "electron_density_of_states_mass_mₑ": 21, "effective_density_of_conduction_states_at_300_K_per_cm3": 2.5e+21, "conduction_bottom_at": "M", "distance_to_the_next_conduction_band_of_its_spin_eV": 0.0, "distance_to_the_conduction_bottom_of_the_other_spin_eV": 0.69, "hole_mass_mₑ": "over 50", "hole_masses_by_direction_mₑ": {"in the ab plane": 42, "along c": "over 50"}, "hole_density_of_states_mass_mₑ": 15, "effective_density_of_valence_states_at_300_K_per_cm3": 1.5e+21, "valence_top_at": "M", "distance_to_the_next_valence_band_of_its_spin_eV": 0.0, "distance_to_the_valence_top_of_the_other_spin_eV": "over 3"}, "ground_state": {"method": "r²SCAN+U", "program": "dft", "energy_above_hull_meV_per_atom": 0, "magnetic_order": "ferromagnetic", "kind_of_order_is_decided_in_this_method": false}, "notes_on_the_results": {"notes": ["Electrons, whose edge lies at M: 32.1 mₑ in the ab plane and over 1200 along c, with a harmonic mean of 47.5. Their density-of-states mass, that of one band with both spins which would hold as many carriers as all their valleys do, is 21.3 mₑ. Two bands of one spin meet at the edge, to within 5 meV. The other spin's edge lies about 0.69 eV higher.", "Holes, whose edge lies at M: 42.1 mₑ in the ab plane and 1600 along c, with a harmonic mean of 62. Their density-of-states mass, that of one band with both spins which would hold as many carriers as all their valleys do, is 15.5 mₑ. Two bands of one spin meet at the edge, to within 5 meV. The other spin's edge lies about 4.44 eV lower.", "The gap of these bands, 1.87 eV, is well under HSE06's, 3.15, but HSE06 can overstate the gaps of such compounds, so either may be the nearer.", "The remaining notes are on the crystal's structure and ground state.", "The magnetic order is undecided, since the lowest states are too close to rank with confidence."], "on_the_method": {"known_error": "We have no test on magnets or on bands as narrow as its electrons' and holes', whose masses depend strongly on the functional and the U, and whose real carriers often hop as small polarons."}}, "run_times": {"this_property": ["r²SCAN+U single point with band energies, 4 runs (44 atoms, 64 k-points, spin-polarised): from 41 s (bands at 16 k-points) to 4.7 min (bands at 320 k-points) on 16 vCPUs (AMD EPYC), summing to 11 min.", "BoltzTraP2, band interpolation and Boltzmann transport (44 atoms, 18 bands, 52 irreducible k-points): 6 s on 4 vCPUs (AMD EPYC).", "Together these used 2.8 vCPU-hours."]}}